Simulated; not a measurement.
{"formula": "Ce2HfSe5", "space_group": "Pnma", "property": "band gap", "method": {"name": "HSE06, without phonons or spin–orbit coupling", "program": "dft", "known_error": "We have no test on such magnets, and in our tests on 44 magnetic insulators of 3d metals HSE06 missed the measured gap by 0.7 eV on average."}, "notes": ["Spin–orbit coupling, which is left out, splits a partly filled f shell, and may change this gap markedly.", "The remaining notes are on the crystal's structure and ground state.", "r²SCAN leaves the 4f electron of trivalent Ce at the Fermi level, which can make an insulator a metal. A partly filled 4f shell has several states in r²SCAN, and a calculation can end in one that is up to 0.1 eV per atom above the lowest.", "r²SCAN can choose the wrong magnetic order, or give one to a crystal that really has none."], "caution": "The crystal's structure or ground state is in some doubt; see the notes after the results.", "values": {"band_gap_eV": 1.33, "gap_type": "direct", "valence_top_at": "Γ", "conduction_bottom_at": "Γ", "least_direct_gap_eV": 1.33, "band_gap_with_spin_orbit_eV": null}, "structure": {"cell": {"a": 12.106, "b": 8.416, "c": 7.745}, "sites": [["Ce", "8d", 0.1753, 0.0009, 0.0409], ["Hf", "4c", 0.4924, 0.25, 0.0747], ["Se", "4c", 0.2063, 0.25, 0.3277], ["Se", "4c", 0.3148, 0.25, 0.8502], ["Se", "4c", 0.4941, 0.25, 0.4439], ["Se", "8d", 0.0808, 0.0362, 0.6696]], "relaxed_in": "r²SCAN", "starting_structure": "a calculated one from the Materials Project"}, "ground_state": {"method": "r²SCAN", "program": "dft", "energy_above_hull_meV_per_atom": 0, "band_gap_eV": 0.55, "band_gap_with_spin_orbit_eV": 0.53, "magnetic_order": "ferromagnetic", "kind_of_order_is_decided_in_this_method": false}, "notes_on_the_results": {"notes": ["Both edges belong to the majority spin.", "HSE06 with spin–orbit coupling isn't set up here for magnets. The change that the coupling makes in r²SCAN would leave a gap of 1.31 eV, but what it does to this partly filled shell there needn't hold in HSE06.", "The remaining notes are on the crystal's structure and ground state.", "The magnetic order is undecided, since the lowest states are too close to rank with confidence.", "The gap depends on the order: in r²SCAN and on the same k-points, another state, with a net moment of 1.0 μB per formula unit, has a gap that is 0.07 eV wider."]}, "run_times": {"this_property": ["HSE06 single point with band energies (32 atoms, 8 k-points, bands at 4 k-points, spin-polarised): 59 min on 32 vCPUs (Intel Xeon)."]}}